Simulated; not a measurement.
{"material": "Al₃Sc(111) on AlN(10−10) (wurtzite structure)", "family": "metal films on covalent crystals", "design": {"metal": "Al3Sc(111)", "substrate": "AlN(10-10)"}, "interface": "Al₃Sc(111) on AlN(10−10) (wurtzite structure)", "metal_structure": "L1₂", "model": "A clean film on a clean face, at 0 K. It is strained to a common cell with at least six of its atoms to a layer, and never to a smaller one or a multiple of that, even where the two lattices match, so it usually meets the face at many different sites. The work of adhesion is the work to part them, or twice the metal's surface energy if that is less. The contact angle follows from it by the Young–Dupré equation.", "method": "r²SCAN+rVV10 with PAW at 450 eV, in the DFT code. The learned potential PET-MAD searched for the face's reconstruction and the film's placing, and DFT relaxed the lowest that it found, with the ceramic's lower half held and the film's outer layers rigid. There is no dipole correction. Each material's crystal and surface energy, and an insulator's band edges, were calculated once beforehand, and aren't among this design's timed runs.", "check_against_measurements": {"summary": "This method failed its check. The work of adhesion was compared with published wetting, mostly read at second hand. Nearly all is of liquid drops, whose works were divided by 0.78, the median ratio of the liquids' measured tensions to the calculated surface energies. On 27 pairs, changes were 0.65 J/m² off, where 0.45 was allowed and predicting none gives 0.61, and the values were 0.7 J/m² too high on average, perhaps because the measured faces were oxidised. Changes of metal on one crystal were 0.44 off, against 0.70, and changes of crystal 0.92, against 0.36. The angle was not scored, and the height and the barrier are unchecked. Only six of the listed crystals were compared, and no film of Sb, Bi or a compound.", "properties": {}}, "warnings": ["The film is perfectly ordered, and none of its elements is let gather at a face. Its contact angle is only formal."], "work_of_adhesion_J_per_m2": 2.22, "work_to_part_J_per_m2": 2.22, "work_to_part_before_sides_relax_J_per_m2": 3.08, "work_to_part_by_PET_MAD_J_per_m2": 1.89, "given_back_as_sides_relax_J_per_m2": {"film": 0.34, "ceramic": 0.52}, "contact_angle_degrees": 61, "metal_surface_energy_J_per_m2": 1.5, "ceramic_surface_energy_mean_of_both_faces_J_per_m2": 2.61, "first_layer_above_highest_ceramic_atom_angstrom": 2.17, "first_layer_to_nearest_ceramic_atom": {"Al–Al": {"least_angstrom": 2.61, "mean_angstrom": 2.84, "film_atoms": 15, "film_atoms_near_the_least": 12, "near_means_within_angstrom": 0.35}, "Al–N": {"least_angstrom": 1.95, "mean_angstrom": 3.01, "film_atoms": 15, "film_atoms_near_the_least": 4, "near_means_within_angstrom": 0.35}, "Sc–Al": {"least_angstrom": 2.97, "mean_angstrom": 2.99, "film_atoms": 5, "film_atoms_near_the_least": 5, "near_means_within_angstrom": 0.35}, "Sc–N": {"least_angstrom": 2.15, "mean_angstrom": 2.19, "film_atoms": 5, "film_atoms_near_the_least": 5, "near_means_within_angstrom": 0.35}}, "in_the_top_angstrom_of_a_cell_of_the_bare_face": "2 N and 2 Al", "area_angstrom2": 138.9, "film_principal_strains": [0.0161, -0.0517], "angle_as_laid_between_film_shortest_in_plane_bond_and_face_shortest_repeat_degrees": 0.0, "k_mesh": [4, 1, 1], "electron_barrier_with_HSE06_edges_eV": 2.65, "ceramic_HSE06_gap_on_its_mesh_eV": 5.63, "barrier_range_over_the_middle_atoms_eV": 0.49, "barrier_definition": "The bulk's HSE06 conduction edge, lined up on the electrostatic potential at the slab's middle atoms, less the slab's r²SCAN+rVV10 Fermi level. The range is the span of those atoms' line-ups. That span is between single sites of a thin, relaxed slab, and isn't the mean's error. In 173 test designs the innermost atoms alone moved the mean by at most about 0.25 eV.", "bulk_HSE06_and_r2SCAN_edges_seconds_on_16_CPUs": 20, "crystals": ["Al₃Sc is indexed in Pm-3m, with a = 4.079 Å, as DFT relaxed it. It started from the Materials Project's entry mp-2121, which PET-MAD relaxed first."], "structure_relaxed_by_PET_MAD": {"cell_angstrom": [[3.103, 4.973, 0.0], [-18.618, 14.918, 0.0], [0.0, 0.0, 29.404]], "elements": ["Al", "Al", "Al", "Al", "Al", "Al", "Al", "Al", "Al", "N", "N", "N", "N", "N", "N", "N", "N", "N", "Al", "Al", "Al", "Al", "Al", "Al", "Al", "Al", "Al", "N", "N", "N", "N", "N", "N", "N", "N", "N", "Al", "Al", "Al", "Al", "Al", "Al", "Al", "Al", "Al", "N", "N", "N", "N", "N", "N", "N", "N", "N", "Al", "Al", "Al", "Al", "Al", "Al", "Al", "Al", "Al", "N", "N", "N", "N", "N", "N", "N", "N", "N", "Al", "Al", "Al", "Al", "Al", "Al", "Al", "Al", "Al", "N", "N", "N", "N", "N", "N", "N", "N", "N", "Al", "Al", "Al", "Al", "Al", "Al", "Al", "Al", "Al", "N", "N", "N", "N", "N", "N", "N", "N", "N", "Al", "Al", "Al", "Al", "Al", "Al", "Al", "Al", "Al", "N", "N", "N", "N", "N", "N", "N", "N", "N", "Al", "Al", "Al", "Al", "Al", "Al", "Al", "Al", "Al", "N", "N", "N", "N", "N", "N", "N", "N", "N", "Al", "Al", "Al", "Al", "Al", "Al", "Al", "Al", "Al", "Al", "Al", "Al", "Al", "Al", "Al", "Sc", "Sc", "Sc", "Sc", "Sc", "Al", "Al", "Al", "Al", "Al", "Al", "Al", "Al", "Al", "Al", "Al", "Al", "Al", "Al", "Al", "Sc", "Sc", "Sc", "Sc", "Sc", "Al", "Al", "Al", "Al", "Al", "Al", "Al", "Al", "Al", "Al", "Al", "Al", "Al", "Al", "Al", "Sc", "Sc", "Sc", "Sc", "Sc", "Al", "Al", "Al", "Al", "Al", "Al", "Al", "Al", "Al", "Al", "Al", "Al", "Al", "Al", "Al", "Sc", "Sc", "Sc", "Sc", "Sc"], "positions_angstrom": [[0.0, 0.127, 5.695], [-12.412, 15.044, 5.695], [-15.514, 15.044, 5.695], [-12.412, 10.072, 5.695], [-6.206, 10.072, 5.695], [-9.308, 10.072, 5.695], [-6.206, 5.099, 5.695], [0.0, 5.099, 5.695], [-3.103, 5.099, 5.695], [-15.515, 16.794, 5.5], [-12.412, 11.821, 5.5], [-12.412, 16.794, 5.5], [-9.309, 11.821, 5.5], [-6.206, 6.848, 5.5], [-6.206, 11.821, 5.5], [-3.103, 6.848, 5.5], [0.0, 1.876, 5.5], [0.0, 6.848, 5.5], [-13.963, 17.377, 6.265], [-10.86, 12.405, 6.265], [-13.963, 12.405, 6.265], [-7.757, 12.405, 6.265], [-4.654, 7.432, 6.265], [-7.757, 7.432, 6.265], [-1.551, 7.432, 6.265], [-17.066, 17.377, 6.265], [-1.551, 2.459, 6.265], [-17.066, 14.304, 6.333], [-10.86, 14.304, 6.333], [-13.963, 14.304, 6.333], [-10.86, 9.331, 6.333], [-4.654, 9.331, 6.333], [-7.757, 9.331, 6.333], [-4.654, 4.358, 6.333], [1.552, 4.358, 6.333], [-1.551, 4.358, 6.333], [-17.066, 14.933, 8.169], [-10.86, 14.933, 8.169], [-13.963, 14.933, 8.169], [-10.86, 9.961, 8.169], [-4.654, 9.961, 8.169], [-7.757, 9.961, 8.169], [-4.654, 4.988, 8.169], [1.552, 4.988, 8.169], [-1.551, 4.988, 8.169], [-13.963, 16.819, 8.143], [-10.86, 11.846, 8.143], [-13.963, 11.846, 8.143], [-7.757, 11.846, 8.143], [-4.654, 6.874, 8.143], [-7.757, 6.874, 8.143], [-1.552, 6.874, 8.143], [-17.066, 16.819, 8.143], [-1.552, 1.901, 8.143], [-15.515, 17.401, 9.022], [-12.412, 12.428, 9.022], [-12.412, 17.401, 9.022], [-9.309, 12.428, 9.022], [-6.206, 7.456, 9.022], [-6.206, 12.428, 9.022], [-3.103, 7.455, 9.022], [0.0, 2.483, 9.022], [-0.0, 7.455, 9.022], [-15.515, 19.298, 9.022], [-12.412, 14.326, 9.022], [-15.515, 14.326, 9.022], [-9.309, 14.326, 9.022], [-6.206, 9.353, 9.022], [-9.309, 9.353, 9.022], [-3.103, 9.353, 9.022], [0.0, 4.38, 9.022], [-3.103, 4.38, 9.022], [-15.507, 19.901, 10.813], [-12.421, 14.925, 10.814], [-15.516, 14.922, 10.82], [-9.322, 14.919, 10.821], [-6.208, 9.941, 10.834], [-9.321, 9.947, 10.818], [-3.099, 9.951, 10.835], [0.012, 4.979, 10.822], [-3.086, 4.988, 10.816], [-15.511, 16.816, 10.826], [-12.423, 11.84, 10.827], [-12.417, 16.819, 10.826], [-9.32, 11.843, 10.83], [-6.2, 6.876, 10.84], [-6.214, 11.838, 10.835], [-3.09, 6.884, 10.834], [0.008, 1.906, 10.828], [0.015, 6.874, 10.829], [-13.965, 17.415, 11.694], [-10.876, 12.437, 11.694], [-13.971, 12.442, 11.691], [-7.768, 12.437, 11.696], [-4.645, 7.482, 11.704], [-7.764, 7.446, 11.716], [-1.53, 7.472, 11.698], [1.563, 2.498, 11.691], [-1.539, 2.501, 11.697], [-17.07, 14.333, 11.726], [-10.88, 14.33, 11.723], [-13.964, 14.335, 11.726], [-10.868, 9.357, 11.732], [-4.65, 9.372, 11.76], [-7.778, 9.349, 11.731], [-4.626, 4.398, 11.733], [1.57, 4.393, 11.726], [-1.545, 4.395, 11.738], [-17.058, 14.916, 13.516], [-10.903, 14.918, 13.508], [-13.978, 14.924, 13.516], [-10.911, 9.948, 13.519], [-4.652, 9.934, 13.593], [-7.798, 9.944, 13.505], [-4.598, 5.001, 13.507], [1.592, 4.985, 13.51], [-1.501, 4.983, 13.529], [-13.96, 16.812, 13.504], [-10.895, 11.834, 13.502], [-13.997, 11.835, 13.498], [-7.797, 11.838, 13.512], [-4.618, 6.893, 13.525], [-7.772, 6.853, 13.536], [-1.508, 6.87, 13.503], [-17.053, 16.803, 13.492], [-1.51, 1.904, 13.511], [-15.509, 17.377, 14.401], [-12.456, 12.41, 14.396], [-15.528, 12.483, 14.361], [-9.361, 12.468, 14.362], [-6.205, 7.463, 14.391], [-9.347, 7.44, 14.398], [-3.049, 7.512, 14.358], [0.046, 2.534, 14.353], [-3.056, 2.467, 14.411], [-15.497, 19.279, 14.444], [-12.446, 14.31, 14.438], [-15.519, 14.349, 14.394], [-9.364, 14.34, 14.387], [-6.267, 9.346, 14.431], [-9.366, 9.358, 14.483], [-3.016, 9.382, 14.424], [0.057, 4.4, 14.39], [-3.044, 4.382, 14.515], [-5.788, 12.034, 16.965], [-3.511, 7.02, 16.945], [-19.678, 16.992, 16.844], [-13.933, 17.004, 16.823], [-11.297, 12.02, 16.851], [-6.204, 6.972, 17.017], [-0.795, 6.941, 16.908], [-16.855, 16.95, 16.834], [-11.076, 16.995, 16.832], [-8.513, 12.019, 16.903], [-4.586, 9.634, 17.022], [-2.345, 4.579, 16.381], [-15.256, 19.545, 16.352], [-12.575, 14.602, 16.35], [-9.952, 9.632, 16.355], [-7.186, 9.508, 16.449], [-2.003, 9.453, 16.438], [-18.151, 19.452, 16.528], [-15.474, 14.528, 16.552], [-9.684, 14.535, 16.527], [-8.768, 10.44, 19.074], [-3.194, 10.418, 19.202], [-0.748, 5.438, 19.146], [-16.87, 15.408, 19.1], [-11.254, 15.422, 19.066], [-6.015, 10.447, 19.17], [-3.55, 5.429, 19.091], [-16.572, 20.374, 19.072], [-14.057, 15.43, 19.088], [-11.562, 10.472, 19.121], [-7.538, 7.976, 19.15], [-1.991, 7.944, 19.123], [-18.13, 17.902, 19.101], [-12.501, 17.922, 19.101], [-9.989, 12.963, 19.108], [-7.222, 12.976, 19.237], [-4.763, 7.956, 19.299], [-2.308, 2.979, 19.198], [-15.32, 17.915, 19.167], [-12.8, 12.965, 19.175], [-6.118, 8.783, 21.549], [-0.532, 8.783, 21.549], [-16.668, 18.728, 21.549], [-14.185, 13.756, 21.549], [-8.6, 13.756, 21.549], [-8.91, 8.783, 21.549], [-3.325, 8.783, 21.549], [-19.46, 18.728, 21.549], [-13.875, 18.728, 21.549], [-11.393, 13.756, 21.549], [-7.359, 11.269, 21.549], [-4.876, 6.297, 21.549], [-17.909, 21.215, 21.549], [-15.426, 16.242, 21.549], [-9.841, 16.242, 21.549], [-4.566, 11.269, 21.549], [-2.084, 6.297, 21.549], [-18.219, 16.242, 21.549], [-12.634, 16.242, 21.549], [-10.151, 11.269, 21.549], [-5.911, 12.098, 23.904], [-3.428, 7.125, 23.904], [-19.564, 17.071, 23.904], [-13.978, 17.071, 23.904], [-11.496, 12.098, 23.904], [-6.221, 7.126, 23.904], [-0.636, 7.126, 23.904], [-16.771, 17.071, 23.904], [-11.186, 17.071, 23.904], [-8.703, 12.098, 23.904], [-4.67, 9.612, 23.904], [-2.187, 4.639, 23.904], [-15.22, 19.557, 23.904], [-12.737, 14.584, 23.904], [-10.255, 9.612, 23.904], [-7.462, 9.612, 23.904], [-1.877, 9.612, 23.904], [-18.012, 19.557, 23.904], [-15.53, 14.584, 23.904], [-9.944, 14.584, 23.904]]}, "structure_relaxed_by_DFT": {"cell_angstrom": [[3.103, 4.973, 0.0], [-18.618, 14.918, 0.0], [0.0, 0.0, 29.404]], "elements": ["Al", "Al", "Al", "Al", "Al", "Al", "Al", "Al", "Al", "N", "N", "N", "N", "N", "N", "N", "N", "N", "Al", "Al", "Al", "Al", "Al", "Al", "Al", "Al", "Al", "N", "N", "N", "N", "N", "N", "N", "N", "N", "Al", "Al", "Al", "Al", "Al", "Al", "Al", "Al", "Al", "N", "N", "N", "N", "N", "N", "N", "N", "N", "Al", "Al", "Al", "Al", "Al", "Al", "Al", "Al", "Al", "N", "N", "N", "N", "N", "N", "N", "N", "N", "Al", "Al", "Al", "Al", "Al", "Al", "Al", "Al", "Al", "N", "N", "N", "N", "N", "N", "N", "N", "N", "Al", "Al", "Al", "Al", "Al", "Al", "Al", "Al", "Al", "N", "N", "N", "N", "N", "N", "N", "N", "N", "Al", "Al", "Al", "Al", "Al", "Al", "Al", "Al", "Al", "N", "N", "N", "N", "N", "N", "N", "N", "N", "Al", "Al", "Al", "Al", "Al", "Al", "Al", "Al", "Al", "N", "N", "N", "N", "N", "N", "N", "N", "N", "Al", "Al", "Al", "Al", "Al", "Al", "Al", "Al", "Al", "Al", "Al", "Al", "Al", "Al", "Al", "Sc", "Sc", "Sc", "Sc", "Sc", "Al", "Al", "Al", "Al", "Al", "Al", "Al", "Al", "Al", "Al", "Al", "Al", "Al", "Al", "Al", "Sc", "Sc", "Sc", "Sc", "Sc", "Al", "Al", "Al", "Al", "Al", "Al", "Al", "Al", "Al", "Al", "Al", "Al", "Al", "Al", "Al", "Sc", "Sc", "Sc", "Sc", "Sc", "Al", "Al", "Al", "Al", "Al", "Al", "Al", "Al", "Al", "Al", "Al", "Al", "Al", "Al", "Al", "Sc", "Sc", "Sc", "Sc", "Sc"], "positions_angstrom": [[0.0, 0.127, 5.695], [-12.412, 15.044, 5.695], [-15.514, 15.044, 5.695], [-12.412, 10.072, 5.695], [-6.206, 10.072, 5.695], [-9.308, 10.072, 5.695], [-6.206, 5.099, 5.695], [0.0, 5.099, 5.695], [-3.103, 5.099, 5.695], [-15.515, 16.794, 5.5], [-12.412, 11.821, 5.5], [-12.412, 16.794, 5.5], [-9.309, 11.821, 5.5], [-6.206, 6.848, 5.5], [-6.206, 11.821, 5.5], [-3.103, 6.848, 5.5], [0.0, 1.876, 5.5], [0.0, 6.848, 5.5], [-13.963, 17.377, 6.265], [-10.86, 12.405, 6.265], [-13.963, 12.405, 6.265], [-7.757, 12.405, 6.265], [-4.654, 7.432, 6.265], [-7.757, 7.432, 6.265], [-1.551, 7.432, 6.265], [-17.066, 17.377, 6.265], [-1.551, 2.459, 6.265], [-17.066, 14.304, 6.333], [-10.86, 14.304, 6.333], [-13.963, 14.304, 6.333], [-10.86, 9.331, 6.333], [-4.654, 9.331, 6.333], [-7.757, 9.331, 6.333], [-4.654, 4.358, 6.333], [1.552, 4.358, 6.333], [-1.551, 4.358, 6.333], [-17.066, 14.933, 8.169], [-10.86, 14.933, 8.169], [-13.963, 14.933, 8.169], [-10.86, 9.961, 8.169], [-4.654, 9.961, 8.169], [-7.757, 9.961, 8.169], [-4.654, 4.988, 8.169], [1.552, 4.988, 8.169], [-1.551, 4.988, 8.169], [-13.963, 16.819, 8.143], [-10.86, 11.846, 8.143], [-13.963, 11.846, 8.143], [-7.757, 11.846, 8.143], [-4.654, 6.874, 8.143], [-7.757, 6.874, 8.143], [-1.552, 6.874, 8.143], [-17.066, 16.819, 8.143], [-1.552, 1.901, 8.143], [-15.515, 17.401, 9.022], [-12.412, 12.428, 9.022], [-12.412, 17.401, 9.022], [-9.309, 12.428, 9.022], [-6.206, 7.456, 9.022], [-6.206, 12.428, 9.022], [-3.103, 7.455, 9.022], [0.0, 2.483, 9.022], [0.0, 7.455, 9.022], [-15.515, 19.298, 9.022], [-12.412, 14.326, 9.022], [-15.515, 14.326, 9.022], [-9.309, 14.326, 9.022], [-6.206, 9.353, 9.022], [-9.309, 9.353, 9.022], [-3.103, 9.353, 9.022], [0.0, 4.38, 9.022], [-3.103, 4.38, 9.022], [-15.507, 19.897, 10.819], [-12.421, 14.921, 10.82], [-15.516, 14.918, 10.825], [-9.322, 14.915, 10.829], [-6.211, 9.938, 10.84], [-9.322, 9.943, 10.824], [-3.099, 9.948, 10.839], [0.011, 4.974, 10.83], [-3.085, 4.984, 10.819], [-15.514, 16.812, 10.819], [-12.423, 11.836, 10.82], [-12.418, 16.815, 10.817], [-9.319, 11.84, 10.821], [-6.203, 6.873, 10.83], [-6.215, 11.836, 10.826], [-3.093, 6.88, 10.825], [0.005, 1.903, 10.82], [0.01, 6.869, 10.821], [-13.966, 17.406, 11.699], [-10.875, 12.427, 11.7], [-13.973, 12.432, 11.699], [-7.769, 12.429, 11.702], [-4.649, 7.477, 11.703], [-7.765, 7.438, 11.72], [-1.534, 7.461, 11.706], [1.558, 2.489, 11.7], [-1.543, 2.493, 11.702], [-17.069, 14.327, 11.714], [-10.881, 14.322, 11.715], [-13.966, 14.326, 11.715], [-10.87, 9.351, 11.724], [-4.653, 9.366, 11.743], [-7.781, 9.342, 11.724], [-4.623, 4.388, 11.716], [1.569, 4.386, 11.717], [-1.546, 4.388, 11.731], [-17.058, 14.903, 13.523], [-10.911, 14.905, 13.519], [-13.98, 14.909, 13.522], [-10.912, 9.935, 13.531], [-4.652, 9.92, 13.594], [-7.804, 9.933, 13.515], [-4.593, 4.992, 13.501], [1.596, 4.973, 13.52], [-1.505, 4.966, 13.544], [-13.962, 16.797, 13.486], [-10.885, 11.82, 13.488], [-13.997, 11.821, 13.485], [-7.791, 11.828, 13.494], [-4.628, 6.886, 13.498], [-7.771, 6.842, 13.518], [-1.524, 6.854, 13.496], [-17.064, 16.791, 13.483], [-1.523, 1.894, 13.492], [-15.513, 17.353, 14.405], [-12.445, 12.383, 14.398], [-15.53, 12.46, 14.374], [-9.348, 12.454, 14.365], [-6.207, 7.451, 14.385], [-9.336, 7.424, 14.4], [-3.069, 7.502, 14.355], [0.028, 2.515, 14.368], [-3.073, 2.445, 14.416], [-15.49, 19.256, 14.424], [-12.454, 14.286, 14.422], [-15.518, 14.324, 14.383], [-9.369, 14.321, 14.378], [-6.27, 9.331, 14.411], [-9.37, 9.34, 14.48], [-3.01, 9.368, 14.379], [0.061, 4.382, 14.378], [-3.053, 4.362, 14.511], [-5.786, 12.038, 16.945], [-3.525, 7.033, 16.913], [-19.681, 16.974, 16.82], [-13.94, 16.996, 16.801], [-11.309, 12.027, 16.836], [-6.223, 6.974, 17.003], [-0.808, 6.957, 16.904], [-16.858, 16.958, 16.824], [-11.092, 16.987, 16.821], [-8.528, 12.01, 16.89], [-4.581, 9.634, 17.089], [-2.368, 4.572, 16.417], [-15.289, 19.515, 16.35], [-12.577, 14.575, 16.349], [-9.942, 9.629, 16.392], [-7.177, 9.524, 16.436], [-2.018, 9.485, 16.386], [-18.175, 19.455, 16.502], [-15.492, 14.523, 16.522], [-9.691, 14.535, 16.499], [-8.768, 10.44, 19.076], [-3.178, 10.41, 19.213], [-0.737, 5.445, 19.154], [-16.862, 15.418, 19.107], [-11.25, 15.428, 19.08], [-6.014, 10.455, 19.181], [-3.531, 5.443, 19.084], [-16.566, 20.392, 19.09], [-14.053, 15.452, 19.102], [-11.555, 10.493, 19.124], [-7.543, 7.969, 19.153], [-1.997, 7.938, 19.119], [-18.134, 17.891, 19.098], [-12.507, 17.911, 19.098], [-9.995, 12.955, 19.109], [-7.225, 12.984, 19.202], [-4.769, 7.953, 19.281], [-2.305, 2.988, 19.168], [-15.316, 17.933, 19.143], [-12.802, 12.979, 19.145], [-6.11, 8.797, 21.536], [-0.525, 8.797, 21.536], [-16.66, 18.742, 21.536], [-14.178, 13.769, 21.536], [-8.592, 13.769, 21.536], [-8.903, 8.797, 21.536], [-3.317, 8.797, 21.536], [-19.453, 18.742, 21.536], [-13.867, 18.742, 21.536], [-11.385, 13.769, 21.536], [-7.351, 11.283, 21.536], [-4.869, 6.31, 21.536], [-17.901, 21.228, 21.536], [-15.419, 16.256, 21.536], [-9.834, 16.256, 21.536], [-4.558, 11.283, 21.536], [-2.076, 6.31, 21.536], [-18.212, 16.256, 21.536], [-12.626, 16.256, 21.536], [-10.144, 11.283, 21.536], [-5.903, 12.112, 23.891], [-3.421, 7.139, 23.891], [-19.556, 17.084, 23.891], [-13.971, 17.084, 23.891], [-11.488, 12.112, 23.891], [-6.213, 7.139, 23.891], [-0.628, 7.139, 23.891], [-16.763, 17.084, 23.891], [-11.178, 17.084, 23.891], [-8.696, 12.112, 23.891], [-4.662, 9.625, 23.891], [-2.18, 4.653, 23.891], [-15.212, 19.571, 23.891], [-12.73, 14.598, 23.891], [-10.247, 9.625, 23.891], [-7.455, 9.625, 23.891], [-1.869, 9.625, 23.891], [-18.005, 19.571, 23.891], [-15.522, 14.598, 23.891], [-9.937, 14.598, 23.891]]}, "run_times": ["search of a film's placings with PET-MAD (224 atoms): 180 s on 16 vCPUs (AMD EPYC).", "r²SCAN+rVV10 relaxation of a slab, 5 runs (80 to 224 atoms): 44 to 347 s each on 16 vCPUs (AMD EPYC).", "r²SCAN+rVV10 levels of a slab (224 atoms): 58 s on 16 vCPUs (AMD EPYC)."]}